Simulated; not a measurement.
{"formula": "ZnS2O6F2", "space_group": "P-3", "property": "dielectric response", "method": {"name": "r²SCAN perturbation theory for the field, and r²SCAN+rVV10 finite displacements for the vibrations, at 0 K", "program": "dft", "known_error": "In our tests against measurements, in r²SCAN, electronic permittivities of main-group and closed-shell compounds were typically 4% too high (65 crystals), and static ones under 20 were 4% off (85, mostly measured at room temperature)."}, "notes": ["The indices and the reflectance, at normal incidence, hold well below the gap and above the vibrations, and the polarisability is by Clausius and Mossotti's relation. A single permittivity is a mean over directions, and the single index and the reflectance follow from the mean electronic permittivity. The principal indices are listed lowest first, and the birefringence is their spread.", "Tensors have x along a and y in the plane of a and b, and a Born tensor is that of the atom at its site's listed position, with a row for each direction of the field.", "The listed frequencies are harmonic, at Γ and transverse, with each degenerate set given once. Stability away from Γ wasn't calculated.", "The remaining notes are on the crystal's structure and ground state.", "The gap in r²SCAN+rVV10 is typically 20 to 30% too narrow, by our tests."], "values": {"static_permittivity": 4.66, "electronic_permittivity": 2.33, "ionic_permittivity": 2.33, "refractive_index": 1.53, "principal_refractive_indices": [1.481, 1.55, 1.55], "birefringence": 0.069, "reflectance_below_the_gap": 0.044, "electronic_polarisability_Å3_per_formula_unit": 10.4, "static_permittivity_tensor": [[5.14, 0, 0], [0, 5.14, 0], [0, 0, 3.71]], "electronic_permittivity_tensor": [[2.4, 0, 0], [0, 2.4, 0], [0, 0, 2.19]], "born_charges_e": [{"site": "Zn", "mean": 2.48, "tensor": [[2.67, 0.37, 0], [-0.37, 2.67, 0], [0, 0, 2.1]]}, {"site": "S", "mean": 3.54, "tensor": [[3.69, -0.4, 0], [0.4, 3.69, 0], [0, 0, 3.24]]}, {"site": "O", "mean": -1.31, "tensor": [[-1.02, -0.21, -0.04], [-0.34, -2.02, -0.43], [-0.06, -0.43, -0.88]]}, {"site": "F", "mean": -0.86, "tensor": [[-0.46, 0.04, 0], [-0.04, -0.46, 0], [0, 0, -1.65]]}], "infrared_active_frequencies_cm-1": [112, 160, 191, 275, 413, 544, 602, 799, 1086, 1245], "permittivity_that_each_adds": [0.48, 0.16, 0.97, 0.11, 0.04, 0.06, 0.08, 0.12, 0.04, 0.25], "other_optical_frequencies_cm-1": [105, 151, 161, 269, 422, 555, 595, 843, 1117, 1232], "highest_polar_longitudinal_frequency_cm-1": 1342}, "structure": {"cell": {"a": 4.936, "c": 6.68}, "sites": [["Zn", "1a", 0, 0, 0], ["S", "2d", "1/3", "2/3", 0.2323], ["O", "6g", 0.0656, 0.3668, 0.1819], ["F", "2d", "1/3", "2/3", 0.4653]], "relaxed_in": "r²SCAN+rVV10", "starting_structure": "a calculated one from the Alexandria database"}, "ground_state": {"method": "r²SCAN+rVV10", "program": "dft", "energy_above_hull_meV_per_atom": 0, "magnetic_order": "none"}, "notes_on_the_results": {"notes": ["Of the 2.33 that the ions add to the mean permittivity, 0.97 comes from the vibration at 191 cm⁻¹ (kinetic energy 61% Zn, 19% F and 14% O), 0.48 from that at 112 cm⁻¹ (53% O, 34% F and 11% Zn) and 0.25 from that at 1245 cm⁻¹ (56% O and 44% S). The polar vibrations' mean frequency, weighted by what each adds and taken over inverse squares, is 177 cm⁻¹.", "The lowest optical vibration's kinetic energy is 59% O, 21% S and 20% F, and the highest one's 56% O and 44% S.", "The structure's symmetry forbids piezoelectricity."]}, "run_times": {"this_property": ["r²SCAN+rVV10 finite-difference Γ-point phonons with their ground state (11 atoms, 81 k-points): 27 s on 16 vCPUs (AMD EPYC).", "r²SCAN DFPT permittivity and Born charges with their ground state (11 atoms, 81 k-points, further k-points of its own for the field's response): 7 s on 16 vCPUs (AMD EPYC).", "Together these used 9.1 vCPU-minutes."]}}